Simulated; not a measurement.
{"formula": "SmAlO3", "space_group": "Pnma", "property": "infrared spectrum", "method": {"name": "r²SCAN, from the harmonic vibrations at Γ and the Born charges", "program": "our DFT code", "known_error": "In our tests of r²SCAN on 200 measured infrared and Raman lines of 41 crystals, half of the frequencies were within 1.6% and nine in ten within 7%, soft ones worst, but no intensity was compared with a measurement; none of those tests used our PAW files with 4f in the core."}, "notes": ["By symmetry, the optical modes are 7Ag + 5B1g + 7B2g + 5B3g, seen in Raman spectra alone; 9B1u + 7B2u + 9B3u, seen in infrared spectra alone; and 8Au, seen in neither.", "Only a few kinds of bond are examined in naming a mode's motion, so it may also stretch others.", "The lines are at their harmonic, transverse frequencies. Stability away from Γ wasn't calculated. Intensities are areas, averaged over directions and for a mole of the formula as it's written. A relative one has the largest as 100, and is null where symmetry forbids the line. Brackets give the direction of the field that is absorbed. Only the main shares of the kinetic energy are given.", "The remaining notes are on the crystal's structure and ground state.", "Sm is calculated as trivalent, with its 4f electrons held in the core, so their moment and levels are left out. Its PAW file is pslibrary's, regenerated with an added f projector that was set by agreement with VASP.", "Sm's empty 4f level may really lie below the conduction band, and narrow the gap.", "The gap in r²SCAN is usually too narrow, unless a real 4f level lies inside it."], "caution": "Some of these results are doubtful; see the notes after them.", "structure": {"cell": {"a": 5.291, "b": 7.47, "c": 5.283}, "sites": [["Sm", "4c", 0.0292, 0.25, 0.4927], ["Al", "4a", 0, 0, 0], ["O", "4c", 0.4896, 0.25, 0.568], ["O", "8d", 0.2229, 0.5364, 0.7237]], "relaxed_in": "r²SCAN", "starting_structure": "a measured one from the Crystallography Open Database"}, "values": {"infrared_active_lines": 25, "strongest_line_cm-1": 434, "its_intensity_km_per_mol": 798, "total_intensity_km_per_mol": 4320, "highest_polar_longitudinal_frequency_cm-1": 754, "lines": [{"frequency_cm-1": 83, "symmetry": "Ag", "relative_intensity": null, "raman_active": true, "kinetic_energy": "Sm 88%"}, {"frequency_cm-1": 97, "symmetry": "Au", "relative_intensity": null, "raman_active": false, "kinetic_energy": "Sm 95%"}, {"frequency_cm-1": 115, "symmetry": "B2g", "relative_intensity": null, "raman_active": true, "kinetic_energy": "Sm 98%"}, {"frequency_cm-1": 126, "symmetry": "B1u (∥ c)", "relative_intensity": 0, "raman_active": false, "kinetic_energy": "Sm 94%"}, {"frequency_cm-1": 137, "symmetry": "B3u (∥ a)", "relative_intensity": 3, "raman_active": false, "kinetic_energy": "Sm 89%"}, {"frequency_cm-1": 146, "symmetry": "B2g", "relative_intensity": null, "raman_active": true, "kinetic_energy": "Sm 97%"}, {"frequency_cm-1": 149, "symmetry": "B3g", "relative_intensity": null, "raman_active": true, "kinetic_energy": "Sm 100%"}, {"frequency_cm-1": 151, "symmetry": "Ag", "relative_intensity": null, "raman_active": true, "kinetic_energy": "Sm 89%"}, {"frequency_cm-1": 160, "symmetry": "B1g", "relative_intensity": null, "raman_active": true, "kinetic_energy": "O 70%, Sm 30%"}, {"frequency_cm-1": 193, "symmetry": "B3u (∥ a)", "relative_intensity": 55, "raman_active": false, "kinetic_energy": "O 50%, Sm 35%, Al 15%"}, {"frequency_cm-1": 195, "symmetry": "B1g", "relative_intensity": null, "raman_active": true, "kinetic_energy": "Sm 64%, O 36%"}, {"frequency_cm-1": 197, "symmetry": "B2g", "relative_intensity": null, "raman_active": true, "kinetic_energy": "O 97%"}, {"frequency_cm-1": 205, "symmetry": "B2u (∥ b)", "relative_intensity": 51, "raman_active": false, "kinetic_energy": "O 51%, Sm 32%, Al 17%"}, {"frequency_cm-1": 213, "symmetry": "B1u (∥ c)", "relative_intensity": 54, "raman_active": false, "kinetic_energy": "O 50%, Sm 32%, Al 18%"}, {"frequency_cm-1": 221, "symmetry": "Ag", "relative_intensity": null, "raman_active": true, "kinetic_energy": "O 79%, Sm 21%"}, {"frequency_cm-1": 254, "symmetry": "Au", "relative_intensity": null, "raman_active": false, "kinetic_energy": "O 61%, Al 35%"}, {"frequency_cm-1": 260, "symmetry": "B2u (∥ b)", "relative_intensity": 0, "raman_active": false, "kinetic_energy": "O 60%, Al 40%"}, {"frequency_cm-1": 306, "symmetry": "Ag", "relative_intensity": null, "raman_active": true, "kinetic_energy": "O 98%"}, {"frequency_cm-1": 324, "symmetry": "B3u (∥ a)", "relative_intensity": 0, "raman_active": false, "kinetic_energy": "O 90%"}, {"frequency_cm-1": 326, "symmetry": "B1u (∥ c)", "relative_intensity": 0, "raman_active": false, "kinetic_energy": "O 81%, Al 18%"}, {"frequency_cm-1": 351, "symmetry": "Ag", "relative_intensity": null, "raman_active": true, "kinetic_energy": "O 100%"}, {"frequency_cm-1": 353, "symmetry": "Au", "relative_intensity": null, "raman_active": false, "kinetic_energy": "O 78%, Al 22%"}, {"frequency_cm-1": 359, "symmetry": "Au", "relative_intensity": null, "raman_active": false, "kinetic_energy": "Al 75%, O 25%"}, {"frequency_cm-1": 366, "symmetry": "B3u (∥ a)", "relative_intensity": 3, "raman_active": false, "kinetic_energy": "Al 50%, O 50%"}, {"frequency_cm-1": 388, "symmetry": "B1u (∥ c)", "relative_intensity": 7, "raman_active": false, "kinetic_energy": "O 84%"}, {"frequency_cm-1": 393, "symmetry": "B3g", "relative_intensity": null, "raman_active": true, "kinetic_energy": "O 100%"}, {"frequency_cm-1": 400, "symmetry": "B1g", "relative_intensity": null, "raman_active": true, "kinetic_energy": "O 96%"}, {"frequency_cm-1": 407, "symmetry": "B3u (∥ a)", "relative_intensity": 0, "raman_active": false, "kinetic_energy": "O 64%, Al 32%"}, {"frequency_cm-1": 419, "symmetry": "B2g", "relative_intensity": null, "raman_active": true, "kinetic_energy": "O 99%"}, {"frequency_cm-1": 432, "symmetry": "B2u (∥ b)", "relative_intensity": 2, "raman_active": false, "kinetic_energy": "Al 56%, O 44%"}, {"frequency_cm-1": 434, "symmetry": "B2u (∥ b)", "relative_intensity": 100, "raman_active": false, "kinetic_energy": "Al 62%, O 38%", "motion": "stretches Al–O"}, {"frequency_cm-1": 434, "symmetry": "Au", "relative_intensity": null, "raman_active": false, "kinetic_energy": "O 50%, Al 49%"}, {"frequency_cm-1": 439, "symmetry": "B3u (∥ a)", "relative_intensity": 98, "raman_active": false, "kinetic_energy": "Al 64%, O 36%", "motion": "stretches Al–O"}, {"frequency_cm-1": 441, "symmetry": "B1u (∥ c)", "relative_intensity": 17, "raman_active": false, "kinetic_energy": "O 80%, Al 20%"}, {"frequency_cm-1": 453, "symmetry": "B1u (∥ c)", "relative_intensity": 92, "raman_active": false, "kinetic_energy": "O 52%, Al 47%", "motion": "stretches Al–O"}, {"frequency_cm-1": 478, "symmetry": "B3g", "relative_intensity": null, "raman_active": true, "kinetic_energy": "O 100%", "motion": "stretches Al–O"}, {"frequency_cm-1": 480, "symmetry": "B1g", "relative_intensity": null, "raman_active": true, "kinetic_energy": "O 100%", "motion": "stretches Al–O"}, {"frequency_cm-1": 487, "symmetry": "Ag", "relative_intensity": null, "raman_active": true, "kinetic_energy": "O 100%", "motion": "stretches Al–O"}, {"frequency_cm-1": 492, "symmetry": "B1u (∥ c)", "relative_intensity": 6, "raman_active": false, "kinetic_energy": "Al 94%", "motion": "stretches Al–O"}, {"frequency_cm-1": 497, "symmetry": "B2u (∥ b)", "relative_intensity": 6, "raman_active": false, "kinetic_energy": "Al 98%", "motion": "stretches Al–O"}, {"frequency_cm-1": 499, "symmetry": "B2g", "relative_intensity": null, "raman_active": true, "kinetic_energy": "O 100%"}, {"frequency_cm-1": 503, "symmetry": "Au", "relative_intensity": null, "raman_active": false, "kinetic_energy": "Al 98%", "motion": "stretches Al–O"}, {"frequency_cm-1": 515, "symmetry": "B3g", "relative_intensity": null, "raman_active": true, "kinetic_energy": "O 100%"}, {"frequency_cm-1": 531, "symmetry": "Ag", "relative_intensity": null, "raman_active": true, "kinetic_energy": "O 100%"}, {"frequency_cm-1": 552, "symmetry": "B1u (∥ c)", "relative_intensity": 0, "raman_active": false, "kinetic_energy": "Al 65%, O 30%"}, {"frequency_cm-1": 555, "symmetry": "B3u (∥ a)", "relative_intensity": 1, "raman_active": false, "kinetic_energy": "Al 61%, O 36%", "motion": "stretches Al–O"}, {"frequency_cm-1": 575, "symmetry": "B2g", "relative_intensity": null, "raman_active": true, "kinetic_energy": "O 100%"}, {"frequency_cm-1": 616, "symmetry": "Au", "relative_intensity": null, "raman_active": false, "kinetic_energy": "O 88%", "motion": "stretches Al–O"}, {"frequency_cm-1": 632, "symmetry": "B2u (∥ b)", "relative_intensity": 0, "raman_active": false, "kinetic_energy": "O 90%", "motion": "stretches Al–O"}, {"frequency_cm-1": 643, "symmetry": "B3u (∥ a)", "relative_intensity": 17, "raman_active": false, "kinetic_energy": "O 91%", "motion": "stretches Al–O"}, {"frequency_cm-1": 650, "symmetry": "B2u (∥ b)", "relative_intensity": 14, "raman_active": false, "kinetic_energy": "O 93%", "motion": "stretches Al–O"}, {"frequency_cm-1": 655, "symmetry": "Au", "relative_intensity": null, "raman_active": false, "kinetic_energy": "O 92%", "motion": "stretches Al–O"}, {"frequency_cm-1": 659, "symmetry": "B3u (∥ a)", "relative_intensity": 0, "raman_active": false, "kinetic_energy": "O 59%, Al 41%"}, {"frequency_cm-1": 668, "symmetry": "B1g", "relative_intensity": null, "raman_active": true, "kinetic_energy": "O 98%", "motion": "stretches Al–O"}, {"frequency_cm-1": 676, "symmetry": "B1u (∥ c)", "relative_intensity": 11, "raman_active": false, "kinetic_energy": "O 94%", "motion": "stretches Al–O"}, {"frequency_cm-1": 731, "symmetry": "B2g", "relative_intensity": null, "raman_active": true, "kinetic_energy": "O 100%", "motion": "stretches Al–O"}, {"frequency_cm-1": 760, "symmetry": "B3g", "relative_intensity": null, "raman_active": true, "kinetic_energy": "O 100%", "motion": "stretches Al–O"}]}, "ground_state": {"method": "r²SCAN", "program": "our DFT code", "energy_above_hull_meV_per_atom": 0, "magnetic_order_without_4f_moments": "none"}, "notes_on_the_results": {"notes": ["The second strongest line, at 439 cm⁻¹, is 98% as strong as the strongest, so a small error could make them change places.", "The Born charges, as means over directions and each element's atoms, are 4.09 for Sm, 2.96 for Al and −2.35 for O."]}, "run_times": {"this_property": ["Our DFT code, r²SCAN DFPT Γ-point phonons, permittivity and Born charges with their ground state (20 atoms, 54 k-points): 2.5 min on 16 vCPUs (AMD EPYC)."]}}